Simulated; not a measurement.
{"formula": "HgPuH2Cl8", "space_group": "P-1", "property": "Bader charges", "method": {"name": "r²SCAN+rVV10, with Bader's analysis of the density", "program": "our DFT code", "known_error": "In our tests on over 100 crystals, our DFT code's and VASP's mean charges of an element differed by 0.01 e in the median, and by about 0.3 e at most, in perchlorates, where our DFT code's match a calculation with all the electrons."}, "notes": ["Sites are numbered by element in the order of the structure's list, and are given only where an element's atoms differ by 0.05 e or more.", "A Bader charge is not an oxidation state: in a salt it's usually smaller, and in an alloy it also counts how the atoms share the space.", "Our own script averages the atoms' charges, and gives any maximum of the density on a bond between two like atoms of a non-metal or metalloid to those atoms.", "The values leave out spin–orbit coupling.", "The remaining notes are on the crystal's structure and ground state.", "A partly filled 5f shell has several states in r²SCAN, and a calculation can end in one that is up to 0.1 eV per atom above the lowest, with another gap and another ranking of the magnetic orders.", "r²SCAN puts the filled 5f levels of plutonium too high and the empty ones too low, so the real gap may be much wider than r²SCAN's, as it was by 1.5 to 2 eV in our tests of three dioxides.", "r²SCAN+rVV10 can choose the wrong magnetic order, or give one to a crystal that really has none."], "caution": "The crystal's structure or ground state is in some doubt; see the notes after the results.", "structure": {"cell": {"a": 6.11, "b": 6.464, "c": 7.617, "alpha": 90.03, "beta": 90.21, "gamma": 87.82}, "sites": [["Hg", "1a", 0, 0, 0], ["Pu", "1b", 0, 0, 0.5], ["H", "2i", 0.2655, 0.3427, 0.1896], ["Cl", "2i", 0.2411, 0.8231, 0.2518], ["Cl", "2i", 0.245, 0.8345, 0.7539], ["Cl", "2i", 0.246, 0.3103, 0.471], ["Cl", "2i", 0.2666, 0.3426, 0.0166]], "relaxed_in": "r²SCAN+rVV10", "starting_structure": "a calculated one from the Alexandria database"}, "values": {"mean_charges_e": {"Hg": 0.96, "Pu": 2.26, "H": 0.38, "Cl": -0.5}, "charges_of_unlike_sites_e": {"Cl1": -0.55, "Cl2": -0.54, "Cl3": -0.58, "Cl4": -0.33}, "mean_basin_volumes_Å3": {"Hg": 19.7, "Pu": 18.0, "H": 3.5, "Cl": 31.6}}, "ground_state": {"method": "r²SCAN+rVV10", "program": "our DFT code", "energy_above_hull_meV_per_atom": 44, "magnetic_order": "ferromagnetic", "kind_of_order_is_decided_in_this_method": false}, "notes_on_the_results": {"notes": ["The remaining notes are on the crystal's structure and ground state.", "The ground state's moments on plutonium are the spins alone, without the orbital moments that spin–orbit coupling brings. The real moments on plutonium, and their order, may be quite different, or they may vanish.", "The magnetic order is undecided, since the lowest states are too close to rank with confidence."]}, "run_times": {"this_property": ["Our DFT code, r²SCAN+rVV10 single point with Bader charges (12 atoms, 144 k-points, spin-polarised): 87 s on 16 vCPUs (Intel Xeon)."]}}